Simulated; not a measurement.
{"formula": "MoRu4Ga3", "space_group": "I4/mmm", "property": "plasma frequency and Fermi velocity", "method": {"name": "r²SCAN", "program": "The DFT code and BoltzTraP2 26.3.1", "known_error": "In our tests on 28 metals, its plasma frequencies missed the measured ones by 13% in the median and were mostly too high, most of all in the magnets Fe and FeSn, at 1.7 and 2.6 times the measured."}, "notes": ["BoltzTraP2 interpolated the bands from 444 irreducible k-points. The sums over the Fermi surface are at 300 K, without spin–orbit coupling. The plasma frequency is Drude's, unscreened. All electrons are taken to have one mean free path λ, which isn't calculated. Correlations that make electrons heavier are left out."], "structure": {"cell": {"a": 4.278, "c": 12.048}, "sites": [["Mo", "2a", 0, 0, 0], ["Ru", "8g", 0, 0.5, 0.1263], ["Ga", "2b", 0, 0, 0.5], ["Ga", "4e", 0, 0, 0.2507]], "relaxed_in": "r²SCAN", "starting_structure": "a calculated one from the Alexandria database"}, "values": {"plasma_frequency_eV": 3.78, "rms_fermi_velocity_1e5_m_per_s": 5.35, "resistivity_times_mean_free_path_1e-16_ohm_m2": 19.6, "lowest_plasma_frequency_eV": 2.97, "highest_plasma_frequency_eV": 4.13, "resistivity_times_mean_free_path_along_best_axis_1e-16_ohm_m2": 17.4, "resistivity_times_mean_free_path_along_worst_axis_1e-16_ohm_m2": 26.0}, "ground_state": {"method": "r²SCAN", "program": "dft", "energy_above_hull_meV_per_atom": 0, "magnetic_order": "none"}, "notes_on_the_results": {"notes": ["The plasma frequency is 4.13 eV in the ab plane and 2.97 along c, with a root mean square of 3.78. On their own k-mesh, these sums have 0.26 states per eV and atom at the Fermi level.", "The resistivity times λ is 17.4 × 10⁻¹⁶ Ω m² in the ab plane and 26.0 along c, with a harmonic mean of 19.6."]}, "run_times": {"this_property": ["r²SCAN single point with band energies, 2 runs (8 atoms, 400 k-points): 14 s (bands at 87 k-points) and 14 s (bands at 180 k-points) on 4 vCPUs (AMD EPYC).", "r²SCAN single point with band energies, 3 runs (8 atoms, 400 k-points): from 8 s to 14 s (both of those: bands at 320 k-points) on 16 vCPUs (AMD EPYC), summing to 30 s.", "BoltzTraP2, band interpolation and Boltzmann transport, 3 runs (8 atoms): from 5 s (6 bands, 87 irreducible k-points) to 7 s (7 bands, 444 irreducible k-points) on 4 vCPUs (AMD EPYC), summing to 18 s.", "Together these used 11 vCPU-minutes."]}}